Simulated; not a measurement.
{"material": "amorphous SiO₂/largely crystalline HfO₂ with an oxide layer of Nd, at 3.6×10¹⁴ cations/cm²", "family": "thinner and thicker dipole layers between amorphous silica and largely crystalline hafnia", "design": {"dopant": "Nd", "codopant": null, "share": 50, "cations": 4}, "added_cations_1e14_per_cm2": {"Nd": 3.63}, "method": "Learned potentials made this structure. NEP89 quenched the two films, and PET-MAD relaxed them, and then, with every mass set to 25 u, melted the middle of the stack at 5000 K, held it at 3200 K for 4.5 ps, cooled it to 1400 K in 9 ps and then to 100 K, and relaxed it. r²SCAN in our DFT code at 500 eV (PAW, Γ point, dipole correction) then relaxed it for up to 12 steps, towards 0.12 eV/Å. Atoms tagged 0 stayed where the potentials put them, and those tagged 2 moved as one body. The undoped stacks' and crystalline oxides' values were calculated beforehand in our DFT code, with the same PAW files. A threshold shift is the vacuum step of a blank, which is the same stack with a layer of HfO₂, less this stack's. The learned potential is poor for open 4f shells, so it melted La in place of Nd, and only the DFT relaxation tells the two apart. There Nd is trivalent, with its 4f electrons held in the core, so their levels are left out of the gap. The blank's layer has as many cations as this one. What HSE06 adds to the blank is taken from a blank with eight. No cell was tested for whether bonds still join the silica to the hafnia.", "check_against_measurements": "At this dose the method failed its check. With La, Al and Y, mean shifts from the blank were 0.165 V off, where predicting no shift gives 0.166, though the three came out in the measured order. From the stack with no layer, which wasn't the check's zero, they were 0.05 V off. The measured values were interpolated or scaled from other doses, and the other elements and quantities are unchecked at this one. No measured shift was compared for Nd.", "limits": "There is no silicon channel, gate metal or fixed charge, and the layer was put at the interface by hand. The potentials have no explicit long-range electrostatics. PET-MAD's energies favour large dipoles more than r²SCAN's do, so it probably exaggerates differences between layers. The slab's free faces can set its gap. The melt's height is fixed by an assumed volume for each oxide, which the added thickness mostly repeats.", "note": "This is one small glass. Its step scatters from glass to glass by 0.6 to 1.2 V, depending on the layer, so only the mean of many is a prediction. A state's shares are as our DFT code divides it among the atoms, and another division would give other shares.", "caution": "Some of these results are doubtful; see the notes after them.", "zero_of_the_shifts": "The blank only adds HfO₂ to HfO₂, which should shift nothing, yet its vacuum step lies 0.21 ± 0.05 V from that of the stack with no layer, for an unknown cause. So the zero of these shifts is unsure by about that much, and those from the blank were mostly more negative than the measured ones.", "threshold_shift_of_all_cells_V": {"mean": -0.3, "standard_error": 0.073, "cells": 127, "mean_from_the_stack_with_no_layer": -0.086}, "r2SCAN": {"vacuum_step_hafnia_less_silica_eV": -0.37, "slab_gap_eV": 4.439, "highest_filled_state_shares": {"O": 0.95, "Si": 0.0, "Hf": 0.04, "Nd": 0.01}, "lowest_empty_state_shares": {"O": 0.69, "Si": 0.25, "Hf": 0.03, "Nd": 0.03}, "threshold_shift_V": -1.512, "largest_force_left_eV_per_angstrom": 0.072, "dopants": {"Nd": {"effective_coordination_number": 5.02, "oxygen_bond_angstrom": 2.344, "share_of_its_oxygens_on_Si": 0.56, "share_of_its_oxygens_on_Hf": 0.67}}, "Si_O_Si_bridges": 40, "oxygens_on_one_Si": 16, "O_O_bonds": 0}, "structure_from_the_learned_potentials": {"cell_angstrom": [10.5, 10.5, 28.0], "elements": "O O Si O O O O Si O O O Si O O O Si O Si Si O O O O O O O Si O Si Si O O O Si O O Si O Si O Si O O O O Si O O Si O Si O O O O Si O O Si O O Si Si O O Si Si O Si Si O O O Hf O Hf O Hf Hf Hf Hf Hf O O O O O Hf O O O O O O O Hf O Hf O Hf O Hf O O Hf O Hf O Hf O O O Hf O O O O Hf O O O O O Hf O Hf Hf O O O Hf O Hf O O O O Hf O Hf O O O O O Nd Nd O O O Nd Nd O O", "tags": "0111011001111001111101001101100101010000011001100000110001111011000011011112221212222212111212112221222111221211112221221212112112111111222221211111111111", "positions_angstrom": [[8.967, 6.445, 8.247], [7.862, 3.569, 15.192], [5.47, 10.055, 15.153], [5.092, 6.878, 9.673], [9.405, 0.626, 8.133], [0.502, 9.461, 15.172], [9.33, 5.065, 10.37], [9.169, 3.607, 6.378], [5.308, 5.463, 5.42], [3.119, 3.262, 15.245], [8.058, 5.191, 12.392], [7.784, 6.787, 11.894], [5.803, 2.423, 16.315], [7.286, 8.563, 8.011], [1.901, 3.538, 7.66], [0.807, 2.262, 11.331], [0.22, 0.996, 10.393], [2.014, 4.294, 9.082], [9.56, 0.093, 9.652], [3.768, 7.989, 11.674], [4.008, 9.13, 7.5], [3.591, 4.774, 9.292], [6.119, 5.39, 7.852], [0.86, 5.498, 8.92], [8.988, 7.862, 15.802], [5.956, 1.421, 11.202], [3.455, 10.267, 8.495], [7.801, 2.996, 10.877], [2.795, 9.354, 11.392], [6.698, 5.622, 6.3], [3.082, 10.198, 5.338], [1.61, 9.399, 12.41], [2.336, 0.606, 7.672], [7.528, 1.521, 11.501], [7.866, 4.524, 5.953], [10.091, 3.21, 12.008], [9.377, 0.523, 6.506], [7.292, 7.122, 5.944], [1.704, 3.716, 6.058], [3.676, 7.601, 5.204], [1.979, 0.696, 6.077], [2.723, 9.454, 9.732], [6.1, 7.035, 12.073], [3.804, 6.419, 7.384], [4.608, 0.813, 9.018], [0.632, 2.43, 17.591], [1.584, 1.752, 12.605], [8.884, 2.026, 6.054], [8.414, 7.812, 8.922], [9.402, 3.874, 7.963], [4.685, 5.792, 8.575], [0.396, 0.261, 5.929], [1.601, 3.276, 10.286], [5.634, 4.622, 17.203], [2.661, 4.949, 5.495], [9.754, 5.168, 8.868], [0.123, 4.007, 5.696], [8.301, 0.353, 10.68], [2.327, 4.71, 15.135], [0.733, 4.741, 15.042], [7.813, 7.273, 10.354], [7.172, 8.71, 6.377], [8.835, 4.047, 11.472], [5.725, 9.334, 10.505], [8.358, 9.813, 6.008], [4.127, 9.036, 5.883], [3.829, 6.07, 5.801], [2.122, 2.226, 5.501], [5.195, 7.864, 10.911], [5.014, 0.33, 10.57], [5.762, 9.239, 5.711], [9.536, 8.946, 9.405], [7.399, 4.726, 19.122], [5.532, 0.523, 18.65], [7.755, 1.485, 13.097], [3.844, 9.464, 21.261], [0.342, 5.583, 22.741], [2.091, 1.627, 22.364], [5.436, 5.827, 18.766], [7.34, 4.22, 21.271], [9.266, 5.915, 18.694], [2.092, 6.88, 22.369], [9.082, 5.63, 20.789], [7.344, 8.028, 22.796], [9.08, 0.379, 20.778], [0.342, 8.025, 22.792], [3.644, 6.79, 18.714], [0.342, 4.217, 21.266], [5.596, 10.036, 16.852], [1.769, 3.582, 17.587], [5.509, 4.073, 13.413], [5.595, 8.349, 20.98], [9.007, 10.203, 17.032], [2.091, 5.629, 20.786], [8.867, 7.804, 18.314], [2.051, 5.449, 18.544], [7.339, 2.775, 22.793], [7.341, 9.466, 21.261], [9.088, 3.103, 20.977], [9.041, 0.811, 18.693], [9.091, 8.35, 20.977], [0.341, 9.465, 21.262], [7.336, 0.333, 22.735], [9.496, 2.549, 17.373], [7.492, 8.696, 17.102], [0.28, 9.678, 19.022], [9.088, 1.629, 22.363], [5.59, 3.103, 20.98], [4.009, 3.332, 17.083], [5.593, 5.632, 20.787], [7.232, 1.863, 18.548], [4.075, 9.297, 14.831], [2.135, 0.201, 18.554], [2.947, 5.436, 16.532], [3.843, 0.33, 22.734], [2.093, 3.1, 20.974], [0.342, 2.773, 22.786], [0.093, 8.669, 17.124], [5.589, 0.38, 20.776], [3.842, 8.024, 22.791], [7.276, 9.821, 19.024], [2.092, 8.35, 20.977], [6.12, 7.384, 17.73], [5.593, 6.879, 22.374], [5.434, 6.643, 15.028], [4.812, 5.887, 13.48], [5.59, 1.626, 22.364], [1.373, 1.216, 16.767], [3.932, 9.791, 19.175], [0.334, 0.332, 22.734], [6.369, 2.587, 14.324], [0.266, 4.66, 19.244], [7.444, 3.512, 17.236], [8.659, 5.18, 16.99], [2.93, 5.611, 13.912], [2.102, 9.171, 17.255], [7.339, 5.583, 22.751], [9.091, 6.88, 22.373], [3.839, 2.772, 22.793], [3.842, 4.216, 21.268], [2.089, 0.377, 20.781], [3.844, 1.613, 18.142], [3.842, 5.582, 22.743], [3.872, 4.301, 19.065], [6.924, 9.33, 14.99], [3.901, 7.734, 16.588], [9.102, 9.552, 14.063], [0.514, 1.673, 19.05], [5.271, 0.897, 14.31], [0.651, 6.749, 17.756], [9.193, 5.61, 14.847], [2.236, 0.401, 14.333], [8.676, 7.567, 12.931], [3.797, 0.154, 11.628]]}, "structure_after_r2SCAN": {"cell_angstrom": [10.5, 10.5, 28.0], "elements": "O O Si O O O O Si O O O Si O O O Si O Si Si O O O O O O O Si O Si Si O O O Si O O Si O Si O Si O O O O Si O O Si O Si O O O O Si O O Si O O Si Si O O Si Si O Si Si O O O Hf O Hf O Hf Hf Hf Hf Hf O O O O O Hf O O O O O O O Hf O Hf O Hf O Hf O O Hf O Hf O Hf O O O Hf O O O O Hf O O O O O Hf O Hf Hf O O O Hf O Hf O O O O Hf O Hf O O O O O Nd Nd O O O Nd Nd O O", "tags": "0111011001111001111101001101100101010000011001100000110001111011000011011112221212222212111212112221222111221211112221221212112112111111222221211111111111", "positions_angstrom": [[8.967, 6.445, 8.247], [7.62, 3.861, 15.016], [5.214, 10.323, 14.985], [5.061, 6.916, 9.641], [9.405, 0.626, 8.133], [0.152, 9.73, 14.995], [9.346, 5.085, 10.372], [9.169, 3.607, 6.378], [5.308, 5.463, 5.42], [2.852, 3.624, 15.09], [8.048, 5.257, 12.374], [7.714, 6.828, 11.859], [5.527, 2.745, 16.104], [7.286, 8.563, 8.011], [1.901, 3.538, 7.66], [0.782, 2.279, 11.301], [0.216, 1.004, 10.364], [2.011, 4.303, 9.08], [9.54, 0.112, 9.661], [3.766, 7.997, 11.675], [4.008, 9.13, 7.5], [3.591, 4.774, 9.286], [6.119, 5.39, 7.852], [0.86, 5.498, 8.92], [8.694, 8.13, 15.661], [5.928, 1.48, 11.152], [3.455, 10.267, 8.495], [7.739, 3.084, 10.853], [2.774, 9.384, 11.403], [6.698, 5.622, 6.3], [3.082, 10.198, 5.338], [1.569, 9.428, 12.384], [2.336, 0.606, 7.672], [7.488, 1.606, 11.481], [7.866, 4.524, 5.953], [10.033, 3.181, 11.963], [9.377, 0.523, 6.506], [7.292, 7.122, 5.944], [1.704, 3.716, 6.058], [3.676, 7.601, 5.204], [1.979, 0.696, 6.077], [2.734, 9.452, 9.73], [6.061, 7.072, 12.026], [3.804, 6.419, 7.384], [4.608, 0.813, 9.018], [0.368, 2.748, 17.382], [1.581, 1.798, 12.554], [8.884, 2.026, 6.054], [8.414, 7.812, 8.922], [9.402, 3.874, 7.963], [4.685, 5.792, 8.575], [0.396, 0.261, 5.929], [1.573, 3.293, 10.264], [5.344, 4.937, 17.014], [2.661, 4.949, 5.495], [9.754, 5.168, 8.868], [0.123, 4.007, 5.696], [8.286, 0.422, 10.689], [2.002, 5.03, 14.942], [0.409, 4.979, 14.889], [7.775, 7.261, 10.314], [7.172, 8.71, 6.377], [8.815, 4.087, 11.472], [5.736, 9.369, 10.497], [8.358, 9.813, 6.008], [4.127, 9.036, 5.883], [3.829, 6.07, 5.801], [2.122, 2.226, 5.501], [5.188, 7.906, 10.872], [5.0, 0.357, 10.569], [5.762, 9.239, 5.711], [9.506, 8.962, 9.433], [7.099, 5.05, 18.944], [5.264, 0.843, 18.467], [7.664, 1.584, 13.08], [3.558, 9.816, 21.069], [0.057, 5.935, 22.549], [1.805, 1.98, 22.172], [5.147, 6.136, 18.578], [7.054, 4.572, 21.079], [8.981, 6.234, 18.52], [1.806, 7.232, 22.177], [8.796, 5.982, 20.597], [7.058, 8.38, 22.604], [8.794, 0.732, 20.586], [0.056, 8.378, 22.599], [3.349, 7.1, 18.532], [0.056, 4.569, 21.074], [5.348, 10.355, 16.67], [1.512, 3.896, 17.406], [5.263, 4.341, 13.236], [5.309, 8.702, 20.788], [8.706, 10.508, 16.834], [1.805, 5.981, 20.593], [8.558, 8.118, 18.165], [1.757, 5.777, 18.345], [7.054, 3.127, 22.601], [7.056, 9.818, 21.069], [8.802, 3.456, 20.785], [8.778, 1.133, 18.488], [8.805, 8.702, 20.785], [0.055, 9.817, 21.07], [7.05, 0.685, 22.543], [9.229, 2.86, 17.179], [7.196, 8.991, 16.958], [-0.002, 10.006, 18.812], [8.802, 1.981, 22.171], [5.304, 3.455, 20.787], [3.722, 3.647, 16.897], [5.307, 5.984, 20.595], [6.958, 2.179, 18.349], [3.801, 9.59, 14.713], [1.871, 0.518, 18.347], [2.577, 5.844, 16.309], [3.557, 0.682, 22.542], [1.808, 3.452, 20.782], [0.056, 3.125, 22.594], [-0.199, 8.975, 16.946], [5.303, 0.732, 20.583], [3.556, 8.377, 22.599], [6.987, 10.139, 18.843], [1.806, 8.702, 20.785], [5.78, 7.697, 17.508], [5.308, 7.231, 22.182], [4.964, 6.897, 14.832], [4.44, 6.124, 13.268], [5.304, 1.978, 22.172], [1.114, 1.53, 16.555], [3.653, 10.118, 18.978], [0.048, 0.684, 22.542], [6.134, 2.866, 14.156], [-0.018, 4.973, 19.049], [7.15, 3.824, 17.048], [8.338, 5.499, 16.836], [2.547, 5.837, 13.639], [1.831, 9.493, 17.018], [7.053, 5.935, 22.559], [8.805, 7.232, 22.181], [3.553, 3.124, 22.601], [3.556, 4.569, 21.076], [1.803, 0.73, 20.589], [3.578, 1.917, 17.929], [3.556, 5.934, 22.551], [3.586, 4.627, 18.866], [6.611, 9.503, 14.814], [3.633, 8.024, 16.441], [8.734, 9.742, 13.931], [0.26, 1.985, 18.837], [5.09, 1.152, 14.12], [0.331, 7.07, 17.591], [8.927, 5.892, 14.739], [1.938, 0.473, 14.331], [8.553, 7.684, 12.88], [3.798, 0.157, 11.619]]}, "notes_on_the_results": {"known_limit": "Where our DFT code holds a lanthanide's 4f shell in the core, it uses pslibrary's PAW files with an added f projector. That projector was set by agreement with VASP, so a repeat in VASP isn't wholly independent. "}, "run_times": ["melt and quench of 2 cells with the learned potential PET-MAD, 64 runs (154 atoms): 2,499 to 5,071 s each on 4 vCPUs (AMD EPYC, Intel Xeon).", "r²SCAN relaxation in our DFT code, 127 runs (154 atoms): 107 to 627 s each on 16 vCPUs (AMD EPYC, Intel Xeon).", "HSE06 single point in our DFT code, 4 runs (154 atoms): 523 to 857 s each on 16 vCPUs (AMD EPYC, Intel Xeon)."]}